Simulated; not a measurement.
{"formula": "Cu2CdGeS4", "space_group": "I-42m", "property": "Bader charges", "method": {"name": "r²SCAN, with Bader's analysis of the density", "program": "our DFT code", "known_error": "In our tests on over 100 crystals, our DFT code's and VASP's mean charges of an element differed by 0.01 e in the median, and by about 0.3 e at most, in perchlorates, where our DFT code's match a calculation with all the electrons."}, "notes": ["A Bader charge is not an oxidation state: in a salt it's usually smaller, and in an alloy it also counts how the atoms share the space.", "Our own script averages the atoms' charges, and gives any maximum of the density on a bond between two like atoms of a non-metal or metalloid to those atoms.", "The remaining notes are on the crystal's structure and ground state.", "r²SCAN puts Cu's and Ag's filled d levels too high, so such a compound's gap is typically 0.6 to 1.1 eV too narrow, and can close."], "structure": {"cell": {"a": 5.495, "c": 10.474}, "sites": [["Cu", "4d", 0, 0.5, 0.25], ["Cd", "2a", 0, 0, 0], ["Ge", "2b", 0, 0, 0.5], ["S", "8i", 0.2267, 0.2267, 0.3663]], "relaxed_in": "r²SCAN", "starting_structure": "a calculated one from the Alexandria database"}, "values": {"mean_charges_e": {"Cu": 0.54, "Cd": 0.94, "Ge": 1.36, "S": -0.84}, "mean_basin_volumes_Å3": {"Cu": 13.9, "Cd": 19.5, "Ge": 13.4, "S": 24.3}}, "ground_state": {"method": "r²SCAN", "program": "our DFT code", "energy_above_hull_meV_per_atom": 0, "magnetic_order": "none"}, "run_times": {"this_property": ["Our DFT code, r²SCAN single point with Bader charges (8 atoms, 245 k-points): 15 s on 4 vCPUs (AMD EPYC)."]}}